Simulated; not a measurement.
{"formula": "Mg2Cu3Ga4", "space_group": "Fmmm", "property": "Bader charges", "method": {"name": "r²SCAN, with Bader's analysis of the density", "program": "our DFT code", "known_error": "In our tests on over 100 crystals, our DFT code's and VASP's mean charges of an element differed by 0.01 e in the median, and by about 0.3 e at most, in perchlorates, where our DFT code's match a calculation with all the electrons."}, "notes": ["Sites are numbered by element in the order of the structure's list, and are given only where an element's atoms differ by 0.05 e or more.", "A Bader charge is not an oxidation state: in a salt it's usually smaller, and in an alloy it also counts how the atoms share the space.", "Our own script averages the atoms' charges, and gives any maximum of the density on a bond between two like atoms of a non-metal or metalloid to those atoms.", "Electrons between the atoms, as in an electride, count as an atom's unless the density has a maximum there."], "values": {"mean_charges_e": {"Mg": 1.59, "Cu": -0.58, "Ga": -0.36}, "charges_of_unlike_sites_e": {"Cu1": -0.44, "Cu2": -0.65}, "mean_basin_volumes_Å3": {"Mg": 6.3, "Cu": 16.0, "Ga": 19.5}}, "structure": {"cell": {"a": 5.277, "b": 8.464, "c": 12.397}, "sites": [["Mg", "8i", 0, 0, 0.3797], ["Cu", "4a", 0, 0, 0], ["Cu", "8e", 0.25, 0.25, 0], ["Ga", "16m", 0, 0.165, 0.1665]], "relaxed_in": "r²SCAN", "starting_structure": "a calculated one from the Alexandria database"}, "ground_state": {"method": "r²SCAN", "program": "our DFT code", "energy_above_hull_meV_per_atom": 41, "magnetic_order": "none"}, "run_times": {"this_property": ["Our DFT code, r²SCAN single point with Bader charges (9 atoms, 720 k-points): 36 s on 4 vCPUs (AMD EPYC)."]}}